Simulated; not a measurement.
{"formula": "TeO2", "space_group": "P2_12_12_1", "property": "point defect", "of": {"defect": "interstitial Te"}, "method": {"name": "HSE06 supercell at one k-point, with the atoms held where r²SCAN left them after a search in PBEsol, and corrected for its size", "program": "VASP 6.6.1, with our DFT code for the band gap and the permittivities, and pydefect 0.10.1 for the correction", "known_error": "This sort of defect wasn't checked systematically, but donors' levels deeper than 0.1 eV were 0.3 eV from measured ones on average, and anion vacancies' 0.5 eV."}, "notes": ["Charges from +4 to −2 were calculated, in a supercell of 48 atoms whose images lie 9.8 Å apart. There, at one mean-value k-point, away from Γ, VASP relaxed 27 defect structures with PBEsol, and then, with r²SCAN, the best at each charge that the defect held. A relaxation stops, often at its first step in the second functional, once it is predicted to gain under 4 meV more in the first or 8 meV in the second, and that gain is counted. One that runs out of steps may have up to 50 meV left. The size correction (after Kumagai and Oba) uses a static permittivity of 11 to 22 by axis.", "Only its likeliest places were calculated, so a lower one may have been missed. Only the nearest neighbours are listed, so longer bonds may be left out.", "The remaining notes are on the crystal's structure and ground state.", "The gap in r²SCAN is typically 20 to 30% too narrow, by our tests.", "With spin–orbit coupling a gap in r²SCAN is usually too narrow, so it needn't be nearer the real one than the gap without."], "caution": "Some of these results are doubtful; see the notes after them.", "values": {"host_band_gap_eV": 4.25, "stable_charges": [4, 2, 0, -2], "transition_levels": [{"charges": "+4/+2", "above_valence_band_eV": 1.66, "below_conduction_band_eV": 2.59}, {"charges": "+2/0", "above_valence_band_eV": 2.48, "below_conduction_band_eV": 1.77}, {"charges": "0/-2", "above_valence_band_eV": 3.15, "below_conduction_band_eV": 1.09}]}, "structure": {"cell": {"a": 4.433, "b": 4.882, "c": 8.785}, "sites": [["Te", "4a", 0.1184, 0.0321, 0.3975], ["O", "4a", 0.1712, 0.2464, 0.2246], ["O", "4a", 0.2252, 0.3572, 0.5397]], "relaxed_in": "r²SCAN", "starting_structure": "a measured one from the Crystallography Open Database"}, "ground_state": {"method": "r²SCAN", "program": "our DFT code", "energy_above_hull_meV_per_atom": 0, "magnetic_order": "none"}, "notes_on_the_results": {"notes": ["VASP then ran HSE06 on seven of the defect's structures and on the perfect cell, with the atoms held. Those are the states that were stable in r²SCAN or might become so, and the hybrid hasn't tested any other charge. The valence-band top is the perfect cell's highest level, moved by r²SCAN's step from its k-point to the true top, and the gap of 4.2 eV is HSE06's by our DFT code. These values leave out spin–orbit coupling, which narrows the ground state's gap by 0.13 eV.", "As the Fermi level rises through the gap, the defect's charge goes from +4 to +2, then 0, then −2. (+4/+2) lies 1.66 eV above the valence-band top and 2.59 eV below the conduction-band bottom. It takes more than one electron at once (negative U), and there the charge +3 lies 0.49 eV higher. (+2/0) lies 2.48 eV above the valence-band top and 1.77 eV below the conduction-band bottom. It takes more than one electron at once (negative U), and there the charge +1 lies 0.39 eV higher. (0/−2) lies 3.15 eV above the valence-band top and 1.09 eV below the conduction-band bottom. It takes more than one electron at once (negative U), and there the charge −1 lies 0.62 eV higher.", "Counting from the valence-band top, the study from r²SCAN's energies, in the same gap, has (+4/+2) at 1.61 eV; (+2/0) at 2.40 eV; (0/−2) at 3.03 eV.", "At a charge of +4, it has 3 O at 1.92 Å, and one Te atom has moved 1.1 Å away from it. At a charge of +2, it has 4 O at 2.04 to 2.30 Å. At a charge of 0, it has 2 O at 2.15 to 2.22 Å. At a charge of −2, it has 5 O at 2.65 to 3.11 Å and 4 Te at 2.74 to 3.11 Å, and 2 O atoms have moved 0.8 to 1.0 Å away from it.", "At a charge of +4, HSE06 leaves a force of 0.8 eV/Å, net of any in the perfect cell, on an atom, so that state might gain up to some tenths of an eV by relaxing.", "At a charge of +4, +2 and 0 at least one starting structure didn't settle, or rearranged the whole cell, and is left out.", "HSE06 often makes so wide a gap too narrow, by a few tenths of an eV or, in the widest, by over 2 eV, so levels may lie further from one edge or both than is given, and one just inside the true gap may be missed."]}, "run_times": {"this_property": ["Our DFT code, r²SCAN single point (12 atoms, 48 k-points): 8 s on 4 vCPUs (AMD EPYC).", "Our DFT code, HSE06 single point with band energies (12 atoms, 32 k-points, bands at 4 k-points): 43 s on 16 vCPUs (AMD EPYC).", "Our DFT code, r²SCAN single point with band energies (12 atoms, 108 k-points, bands at 4 k-points): 9 s on 4 vCPUs (AMD EPYC).", "Our DFT code, r²SCAN DFPT Γ-point phonons, permittivity and Born charges with their ground state (12 atoms, 48 k-points, further k-points of its own for the field's response): 21 s on 16 vCPUs (AMD EPYC).", "pydefect, finite-size charge corrections, 33 runs: 2 to 3 s each on 4 vCPUs, summing to 75 s.", "Its runs, timed or not, include those on the perfect crystal, and the semilocal search for the defect's structures."]}}